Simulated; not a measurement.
{"formula": "BaPtSeO6", "space_group": "P312", "property": "band gap", "method": {"name": "HSE06, without phonons or spin–orbit coupling, but for the values that name the coupling", "program": "dft", "known_error": "We have no test on such crystals, and in our tests on nine compounds of Pd, Pt or Ir without moments, none an oxide, fluoride or chloride, HSE06 missed the measured gap by 0.3 eV on average, either way."}, "notes": ["If this gap lies between the filled and the empty d levels of Pt, excitations within that shell can absorb light far below it.", "HSE06's band edges were sought on its k-mesh, at points where the ground state's bands lie at or near their edges, and where its own levels pointed to a narrower gap. So a place that symmetry doesn't fix is usually taken from those bands, and is only rough.", "The change that spin–orbit coupling makes to the gap is from HSE06 made self-consistent with it.", "Coordinates of k are in the reciprocal axes of the conventional cell."], "values": {"band_gap_eV": 3.86, "gap_type": "direct", "valence_top_at": "near k = (0.34, 0.33, 0.1)", "conduction_bottom_at": "near k = (0.34, 0.33, 0.1)", "least_direct_gap_eV": 3.86, "band_gap_with_spin_orbit_eV": 3.61, "least_direct_gap_with_spin_orbit_eV": 3.61}, "structure": {"cell": {"a": 5.087, "c": 5.807}, "sites": [["Ba", "1a", 0, 0, 0], ["Pt", "1d", "1/3", "2/3", 0.5], ["Se", "1f", "2/3", "1/3", 0.5], ["O", "6l", 0.3854, 0.027, 0.679]], "relaxed_in": "r²SCAN", "starting_structure": "a calculated one from the Alexandria database"}, "ground_state": {"method": "r²SCAN", "program": "dft", "energy_above_hull_meV_per_atom": 122, "band_gap_eV": 2.54, "band_gap_with_spin_orbit_eV": 2.33, "magnetic_order": "none"}, "notes_on_the_results": {"notes": ["The valence bands are as high at K, to within 0.01 eV."]}, "run_times": {"this_property": ["HSE06 single point with band energies, 2 runs (9 atoms): 18 s (48 k-points, bands at 3 k-points) and 25 s (81 k-points, bands at 5 k-points) on 16 vCPUs (AMD EPYC).", "HSE06+SOC single point with band energies (9 atoms, 48 k-points, bands at 3 k-points): 93 s on 16 vCPUs (AMD EPYC).", "Together these used 36 vCPU-minutes."]}}